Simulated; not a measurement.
{"formula": "NbFeSb", "space_group": "F-43m", "property": "sound speeds, the Debye temperature, and rough estimates of the thermal conductivity", "method": {"name": "Christoffel's equation for sound, starting from the crystal as relaxed in PBEsol", "program": "dft", "run_in": "PBEsol", "by_quantity": ["Debye temperature, longitudinal speed of sound, transverse speed of sound: PBEsol, from the elastic constants"], "in_general": "The elastic constants, from strained cells in the ground state's own method, give the speeds and the Debye temperature. Cahill's model gives the conductivity of a glass, and Slack's formula a rough one for the crystal, with no scattering calculated and the anharmonicity guessed from Poisson's ratio. In our test on 51 measured crystals, with r²SCAN's elastic constants, Slack's was typically off by a factor of 2.6, either way. The ground state's own program gives the stresses. Our own scripts fit the elastic constants to them, and apply the published formulas."}, "structure": {"cell": {"a": 5.889}, "sites": [["Nb", "4a", 0, 0, 0], ["Fe", "4c", 0.25, 0.25, 0.25], ["Sb", "4b", 0.5, 0.5, 0.5]], "relaxed_in": "PBEsol", "starting_structure": "a calculated one from the Materials Project"}, "values": {"longitudinal_sound_speed_of_a_polycrystal_in_km/s": 5.84, "shear_sound_speed_of_a_polycrystal_in_km/s": 3.15, "Debye_mean_of_the_sound_speeds_in_km/s": 3.5, "highest_sound_speed_in_any_direction_in_km/s": 6.23, "lowest_sound_speed_in_any_direction_in_km/s": 2.84, "acoustic_impedance_of_a_polycrystal_in_MRayl": 51.4, "Debye_temperature_from_the_elastic_constants_in_K": 405, "least_lattice_thermal_conductivity_at_300_K_by_Cahill's_model_in_W/(m_K)": 0.9, "lattice_thermal_conductivity_at_300_K_by_Slack's_formula_in_W/(m_K)": 25.4}, "notes_on_the_results": {"notes": ["Sound, from the elastic constants by the DFT code's PBEsol: in a polycrystal 5.84 km/s lengthwise and 3.15 in shear, from a bulk modulus of 183 GPa, a shear modulus of 87.4 GPa and a density of 8.80 g/cm³. Its acoustic impedance is 51.4 MRayl.", "The three waves' speeds in km/s are 6.23, 2.84 and 2.84 along a. Over all directions they range from 2.84 to 6.23.", "Debye temperature: 405 K, from a mean speed of 3.50 km/s, which is over the single crystal's directions and weights the slowest waves most.", "Cahill's model gives 0.90 W/(m K) at 300 K for the conductivity that its lattice would have as a glass, which is roughly the least that it could have.", "Slack's formula gives 25 W/(m K) at 300 K, for 3 atoms in the primitive cell and a Grüneisen parameter of 1.74, which is only guessed from Poisson's ratio, 0.29. No scattering of phonons was calculated."]}, "run_times": {"this_calculation": ["PBEsol relaxation in a fixed cell for the elastic constants, 2 runs (3 atoms, 1,024 k-points, 3 steps): 10 s each on 4 vCPUs (AMD EPYC)."]}}